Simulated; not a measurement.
{"formula": "BaIn3Bi", "space_group": "I4mm", "property": "Bader charges", "method": {"name": "r²SCAN+rVV10, with Bader's analysis of the density", "program": "our DFT code", "known_error": "In our tests on over 100 crystals, our DFT code's and VASP's mean charges of an element differed by 0.01 e in the median, and by about 0.3 e at most, in perchlorates, where our DFT code's match a calculation with all the electrons."}, "notes": ["Sites are numbered by element in the order of the structure's list, and are given only where an element's atoms differ by 0.05 e or more.", "A Bader charge is not an oxidation state: in a salt it's usually smaller, and in an alloy it also counts how the atoms share the space.", "Our own script averages the atoms' charges, and gives any maximum of the density on a bond between two like atoms of a non-metal or metalloid to those atoms.", "Electrons between the atoms, as in an electride, count as an atom's unless the density has a maximum there.", "The values leave out spin–orbit coupling."], "structure": {"cell": {"a": 4.884, "c": 13.572}, "sites": [["Ba", "2a", 0, 0, 0], ["In", "2a", 0, 0, 0.3706], ["In", "4b", 0, 0.5, 0.2519], ["Bi", "2a", 0, 0, 0.5971]], "relaxed_in": "r²SCAN+rVV10", "starting_structure": "a calculated one from the Alexandria database"}, "values": {"mean_charges_e": {"Ba": 1.28, "In": -0.16, "Bi": -0.81}, "charges_of_unlike_sites_e": {"In1": -0.39, "In2": -0.04}, "mean_basin_volumes_Å3": {"Ba": 31.2, "In": 30.2, "Bi": 40.1}}, "ground_state": {"method": "r²SCAN+rVV10", "program": "our DFT code", "energy_above_hull_meV_per_atom": 98, "magnetic_order": "none"}, "run_times": {"this_property": ["Our DFT code, r²SCAN+rVV10 single point with Bader charges (5 atoms, 576 k-points): 30 s on 4 vCPUs (AMD EPYC)."]}}